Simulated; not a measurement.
{"formula": "HgCr2S4", "space_group": "Fd-3m", "property": "relaxed structure and ground state", "method": {"name": "B3LYP", "program": "dft", "in_general": "The crystal is relaxed with density functional theory in a plane-wave PAW code, using B3LYP, a hybrid functional that was fitted to molecules, with a fifth of exact exchange, with spin. DFT starts from a learned potential's guess (PET-MAD or PET-OMat) where that lies near the starting structure, and from the starting structure too where the guess goes far. A few collinear magnetic orders are tried wherever a moment survives, and the relaxation keeps the starting symmetry unless such an order lowers it. All this is at 0 K, for perfectly ordered crystals, without zero-point energy, spin–orbit coupling, a Hubbard U or long-range dispersion forces. Here r²SCAN relaxes each crystal first and searches its magnetic orders. B3LYP then relaxes it again on a coarser k-mesh, and its energy is corrected to the usual mesh by the change that r²SCAN shows between the two. In HSE06, where we tested it, that leaves an error of about 2 meV per atom in an insulator, and up to 20 in a metal. Where both functionals give a crystal no moments and a gap of over 0.15 eV, and r²SCAN shows that the coarser mesh displaces its structure, that is corrected in the same way."}, "caution": "Some of these results are doubtful; see the notes after them.", "values": {"volume_Å3_per_atom": 20.38, "density_g_per_cm3": 5.04, "formation_energy_eV_per_atom": -0.824, "band_gap_eV": 1.37, "least_direct_gap_eV": 1.5, "magnetic_order": "ferromagnetic", "net_spin_moment_μB_per_formula_unit": 6.0, "largest_atomic_spin_moment_μB": 2.87}, "structure": {"origin_choice": 2, "cell": {"a": 10.45}, "sites": [["Hg", "8a", 0.125, 0.125, 0.125], ["Cr", "16d", 0.5, 0.5, 0.5], ["S", "32e", 0.2662, 0.2662, 0.2662]], "relaxed_in": "B3LYP", "starting_structure": "a calculated one from the Materials Project", "before_relaxation": {"space_group": "Fd-3m", "origin_choice": 2, "cell": {"a": 10.3}, "sites": [["Hg", "8a", 0.125, 0.125, 0.125], ["Cr", "16d", 0.5, 0.5, 0.5], ["S", "32e", 0.2659, 0.2659, 0.2659]]}}, "notes_on_the_results": {"notes": ["Relaxed HgCr₂S₄: space group Fd-3m, 14 atoms in the primitive cell, 20.38 Å³ per atom, 5.04 g/cm³", "Neighbours: Hg has 4 S at 2.56 Å [HgS₄ tetrahedron]. Cr has 6 S at 2.46 Å [CrS₆ octahedron, angles 82 to 98°]. S has 3 Cr at 2.46 Å and 1 Hg at 2.56 Å. The shortest Cr–Cr distance is 3.69 Å.", "Formation energy: −0.824 eV per atom, from solid Hg (space group R-3m), antiferromagnetic bcc Cr (space group Im-3m) and orthorhombic S₈ (space group Fddd).", "Magnetism: ferromagnetic, with a net moment of 6.00 μB per formula unit (μ₀M = 0.490 T). The moments within atomic spheres, whose radii are about 0.4 of each atom's shortest bond and so grow with it, are Cr 2.87, S −0.08 μB. r²SCAN searched the magnetic orders from six collinear starts, and its best with opposed spins was then relaxed in B3LYP too. In B3LYP that lies 10.3 meV per Cr above parallel spins. In r²SCAN itself, the best order with opposed spins lies 12.2 meV per Cr above parallel spins.", "r²SCAN had relaxed the crystal to 19.49 Å³ per atom.", "In our tests HSE06 gave gaps of over 1 eV to several magnetic chalcogenides of V to Ni that may really be metals. So this one's gap may be false too, and its energy and structure are less sure than usual.", "Band gap (B3LYP): 1.37 eV, from the top of the valence bands at Γ in the majority spin to the bottom of the conduction bands at Γ in the other. The least direct gap within one spin is 1.50 eV, at Γ. On this structure r²SCAN's gap is 0.49 eV, and its least direct gap within one spin is 0.59 eV."], "on_the_method": {"caveats": ["In our tests HSE06 gave gaps of over 1 eV to several magnetic chalcogenides of V to Ni that may really be metals. So this one's gap may be false too, and its energy and structure are less sure than usual."]}}, "run_times": {"this_calculation": ["r²SCAN single point, 12 runs: from 4 s (14 atoms, 4×4×4 k-mesh, light settings) to 88 s (28 atoms, 108 k-points, spin-polarised) on 4 vCPUs, summing to 4.8 min.", "r²SCAN single point, 2 runs (28 atoms, spin-polarised): 10 s (64 k-points) and 17 s (32 k-points) on 16 vCPUs.", "r²SCAN relaxation, 2 runs (spin-polarised): 15 s (14 atoms, 4×4×4 k-mesh, 5 steps) and 29 s (28 atoms, 25 k-points, 4 steps) on 4 vCPUs.", "B3LYP single point, 2 runs (14 atoms, spin-polarised): 18 s (3×3×3 k-mesh) and 40 s (4×4×4 k-mesh) on 16 vCPUs (AMD EPYC).", "B3LYP single point (28 atoms, 32 k-points, spin-polarised): 82 s on 32 vCPUs (AMD EPYC).", "PBEsol+U single point, 2 runs (spin-polarised): 5 s (14 atoms, 2×2×2 k-mesh) and 8 s (28 atoms, 4 k-points) on 4 vCPUs (AMD EPYC).", "B3LYP single point (14 atoms, 4×4×4 k-mesh, spin-polarised): 57 s on 16 vCPUs (AMD EPYC).", "B3LYP single point (28 atoms, 32 k-points, spin-polarised): 3.9 min on 32 vCPUs (AMD EPYC).", "B3LYP relaxation (14 atoms, 4×4×4 k-mesh, spin-polarised, 5 steps): 12 min on 16 vCPUs (Intel Xeon).", "B3LYP relaxation (28 atoms, 32 k-points, spin-polarised, 5 steps): 4.0 min on 32 vCPUs (AMD EPYC).", "r²SCAN single point with band energies, 2 runs (14 atoms, 5×5×5 k-mesh, bands at 33 k-points, spin-polarised): 7 to 9 s each on 16 vCPUs (AMD EPYC).", "r²SCAN single point with band energies (14 atoms, 5×5×5 k-mesh, bands at 2 k-points, spin-polarised): 20 s on 4 vCPUs (Intel Xeon).", "Together these used 9.1 vCPU-hours."]}}